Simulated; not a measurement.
{"material": "LuNi2Sn", "space_group": "Fm-3m (225)", "method": "Plane-wave PAW DFT in our DFT code, on a perfect, fully ordered crystal, which may really be disordered, or stable only at another pressure or temperature. The main method, r²SCAN, relaxed it at 0 K within its space group, and searched its primitive cell for a lower electronic or magnetic state. Its Fermi surface is in r²SCAN, PBEsol, LAK (the meta-GGA of Lebeda, Aschebrock and Kümmel), HSE06 and r²SCAN with spin–orbit coupling, all from that structure and any moments, with no further search. Spin–orbit coupling is left out unless it's named. The interpolated bands were cut into sheets at a row of energies, for a thermal mean at 295 K, and Chambers's formula was summed over the electrons' semiclassical orbits on them, without magnetic breakdown. Except in any section on phonons, the scattering isn't calculated. Every state is assumed to have either the same mean free path λ or the same relaxation time, whose size then cancels from the weak-field Hall coefficient. In r²SCAN with spin–orbit coupling the sheets are the program's coarser ones, since the run with the usual ones failed. The Hall tensors for assumed scattering in r²SCAN with spin–orbit coupling, at 295 K, and any bands' parts of them, come instead from further runs, in which our own code summed the weak-field limit of Chambers's formula over the sheets' triangles, with no orbits. Those sheets were cut at the usual accuracy, though in r²SCAN with spin–orbit coupling without the program's optional refinement.", "definitions": "The Hall tensor R is that of E = (R B) × J, and is negative for electrons. Its mean is a third of its trace. The Hall density is 1/|eR|, from that mean, and counts the carriers only for a single round pocket. ρλ is the resistivity times an equal path, and its mean is that of the mean conductivity. The Hall mobility is the size of the mean R over the mean resistivity, so in an anisotropic metal it mixes directions. It's left out where the anisotropy is extreme, or puts it above the mobility for every choice of axes. The ballistic conductance is per area of the named plane. x lies along a, y in the plane of a and b, and z at right angles to both.", "tests": "Our tests, as shares of a Hall tensor's largest component (or of 0.5e-10 m³/C, if that is more), for assumed scattering: in the main method, finer meshes and sheets moved about 4,000 metals' tensors at 0 K by a median 0.3%, about one in 100 by over 10%, and the worst by 56%. Our own sum over the triangles stands in for the orbits where the usual sheets failed, where ρλ differs over tenfold between directions, or where the tensors at 0 and 295 K lie very far apart. In PBEsol, VASP with BoltzTraP2 repeated 131 cells of up to 8 atoms within a median 2.5% for equal paths and 5% for equal times, though a tenth were over about 20% off, and the worst 73%. The finer settings moved the mean transverse magnetoresistance at 100 T nm by a median 0.3% of itself and up to 20%, where it's over 0.001%. HSE06's k-mesh is twice as coarse as the others', and neither it nor the phonons' meshes were tested.", "lab_check": "Our Hall coefficients missed their lab check, which was fixed beforehand for equal paths. In 15 nonmagnetic compounds at room temperature, two of them silicides and none an aluminide, the main method's differed from the measured ones by a median 59%, with one sign wrong, and 5 of 14 elements' signs were wrong too. For equal times the compounds' differed by 57%, with no sign wrong. With the phonons' own scattering they differed by 39%, with no sign wrong, in the 14 that gave a value. Most of the measurements are of films or were read off figures, and three doubtful ones were left out. Other studies of three of our worst misses, which we looked for only afterwards, differ from those used by up to tenfold and lie nearer to ours, so these figures may overstate our errors up to twofold.", "series": ["Crystals in Fm-3m with 2 Ni, 1 Sn and 1 X in the primitive cell: Hall coefficients"], "doubts": ["Some of these results are doubtful; see the notes after them."], "with_the_phonons'_scattering": {"method": "The linearised Boltzmann equation was solved at 295 K, at each functional's own 0 K lattice and without spin–orbit coupling, with harmonic phonons and their couplings from density-functional perturbation theory. It leaves out thermal expansion, anharmonicity, defects and all other scattering. The mean free path is ρλ over the resistivity, averaged over three axes.", "by_method": {"r²SCAN": {"Hall_coefficient_1e-10_m3_C": 6.24, "resistivity_uohm_cm": 48.5, "mean_free_path_nm": 2.67, "Hall_mobility_cm2_V_s": 13.0, "cell_lengths_A": [6.342, 6.342, 6.342]}, "PBEsol": {"Hall_coefficient_1e-10_m3_C": 3.6, "resistivity_uohm_cm": 40.5, "mean_free_path_nm": 2.97, "Hall_mobility_cm2_V_s": 8.9, "cell_lengths_A": [6.307, 6.307, 6.307]}, "RPBE": {"Hall_coefficient_1e-10_m3_C": 4.96, "resistivity_uohm_cm": 44.6, "mean_free_path_nm": 2.79, "Hall_mobility_cm2_V_s": 11.0, "cell_lengths_A": [6.475, 6.475, 6.475]}}, "the_resistivity's_lab_check": "This method missed its lab check. At room temperature the main method differed from the measured phonon-limited resistivities of 10 compounds by a factor of 1.6 on average (7 too low). Studies of one compound can differ by 70%. It differed from 16 less certain values, most of which include defects' resistance, by a factor of 1.9 on average (15 too low)."}, "Hall_coefficient_at_295_K_for_assumed_scattering_1e-10_m3_C": {"r²SCAN": {"equal_mean_free_paths": 1.64, "equal_relaxation_times": 3.83}, "PBEsol": {"equal_mean_free_paths": 0.88, "equal_relaxation_times": 2.96}, "LAK": {"equal_mean_free_paths": 2.78, "equal_relaxation_times": 4.16}, "HSE06": {"equal_mean_free_paths": 3.52, "equal_relaxation_times": 3.83}, "r²SCAN with spin–orbit coupling": {"equal_mean_free_paths": 1.71, "equal_relaxation_times": 3.95}}, "its_mean_for_equal_paths": {"sign": "All 5 methods with a value have it positive, though they share that assumption.", "range_across_methods_1e-10_m3_C": 2.64, "as_percent_of_their_mean_size": 130.0}, "from_that_mean": {"r²SCAN": {"sign": "as of holes", "Hall_density_1e22_per_cm3": 3.8, "Hall_density_per_atom": 0.605, "Hall_mobility_for_each_nm_of_path_cm2_V_s": 1.27}, "PBEsol": {"sign": "as of holes", "Hall_density_1e22_per_cm3": 7.09, "Hall_density_per_atom": 1.13, "Hall_mobility_for_each_nm_of_path_cm2_V_s": 0.727}, "LAK": {"sign": "as of holes", "Hall_density_1e22_per_cm3": 2.25, "Hall_density_per_atom": 0.358, "Hall_mobility_for_each_nm_of_path_cm2_V_s": 2.0}, "HSE06": {"sign": "as of holes", "Hall_density_1e22_per_cm3": 1.77, "Hall_density_per_atom": 0.283, "Hall_mobility_for_each_nm_of_path_cm2_V_s": 2.67}, "r²SCAN with spin–orbit coupling": {"sign": "as of holes", "Hall_density_1e22_per_cm3": 3.65, "Hall_density_per_atom": 0.582, "Hall_mobility_for_each_nm_of_path_cm2_V_s": 1.3}}, "by_band_in_r²SCAN_for_equal_paths": {"about": "The bands near the Fermi level, upwards in energy, but for those with next to no part. Two that a screw axis sticks together on a face of the zone count as one.", "bands": [{"percent_of_the_conductivity": 24.6, "part_of_the_mean_Hall_coefficient_1e-10_m3_C": 3.23}, {"percent_of_the_conductivity": 70.5, "part_of_the_mean_Hall_coefficient_1e-10_m3_C": -0.614}, {"percent_of_the_conductivity": 4.9, "part_of_the_mean_Hall_coefficient_1e-10_m3_C": -0.98}]}, "magnetoresistance": {"about": "The rise of the resistivity in a field, in % and to no finer than 0.001, for equal paths. It depends only on the field times the path. A mean is over fields and currents along x, y and z. These values have no lab check.", "transverse_mean": {"r²SCAN": {"100 T nm": 1.6, "1000 T nm": 38.0}, "PBEsol": {"100 T nm": 1.8, "1000 T nm": 42.0}, "LAK": {"100 T nm": 1.3, "1000 T nm": 33.0}, "HSE06": {"100 T nm": 1.0, "1000 T nm": 32.0}, "r²SCAN with spin–orbit coupling": {"100 T nm": 1.5, "1000 T nm": 38.0}}, "longitudinal_mean": {"r²SCAN": {"100 T nm": 0.92, "1000 T nm": 17.0}, "PBEsol": {"100 T nm": 0.97, "1000 T nm": 18.0}, "LAK": {"100 T nm": 0.84, "1000 T nm": 16.0}, "HSE06": {"100 T nm": 0.74, "1000 T nm": 21.0}, "r²SCAN with spin–orbit coupling": {"100 T nm": 0.78, "1000 T nm": 17.0}}}, "Fermi_surface": {"r²SCAN": {"rho_lambda_1e-16_ohm_m2": 13.0, "mean_speed_1e5_m_s": 4.29, "ballistic_conductance_1e15_S_m2": {"(001)": 0.532, "(110)": 0.585, "(111)": 0.609}}, "PBEsol": {"rho_lambda_1e-16_ohm_m2": 12.1, "mean_speed_1e5_m_s": 4.16, "ballistic_conductance_1e15_S_m2": {"(001)": 0.573, "(110)": 0.626, "(111)": 0.65}}, "LAK": {"rho_lambda_1e-16_ohm_m2": 13.9, "mean_speed_1e5_m_s": 4.22, "ballistic_conductance_1e15_S_m2": {"(001)": 0.489, "(110)": 0.546, "(111)": 0.574}}, "HSE06": {"rho_lambda_1e-16_ohm_m2": 13.2, "mean_speed_1e5_m_s": 5.85, "ballistic_conductance_1e15_S_m2": {"(001)": 0.528, "(110)": 0.574, "(111)": 0.596}}, "r²SCAN with spin–orbit coupling": {"rho_lambda_1e-16_ohm_m2": 13.1, "mean_speed_1e5_m_s": 4.2, "ballistic_conductance_1e15_S_m2": {"(001)": 0.526, "(110)": 0.579, "(111)": 0.602}}}, "at_0_K": {"Hall_coefficient_1e-10_m3_C": {"r²SCAN": {"equal_mean_free_paths": 1.57, "equal_relaxation_times": 4.17}}, "largest_change_of_a_component_with_finer_meshes_and_sheets_in_r²SCAN": {"equal_mean_free_paths": {"1e-10_m3_C": 0.002, "percent_of_the_largest_component": 0.1}, "equal_relaxation_times": {"1e-10_m3_C": 0.008, "percent_of_the_largest_component": 0.2}}}, "copper_calculated_likewise": {"Hall_coefficient_at_295_K_1e-10_m3_C": {"with_the_phonons'_scattering": {"r²SCAN": -0.399, "PBEsol": -0.389, "RPBE": -0.477}, "equal_mean_free_paths": {"r²SCAN": -0.357, "PBEsol": -0.358, "LAK": -0.35, "HSE06": -0.375}, "equal_relaxation_times": {"r²SCAN": -0.452, "PBEsol": -0.453, "LAK": -0.444, "HSE06": -0.472}}, "transverse_magnetoresistance_at_100_T_nm_percent": {"r²SCAN": 0.027, "PBEsol": 0.027, "LAK": 0.027, "HSE06": 0.028}}, "structure_in_r²SCAN": {"conventional_cell": {"lengths_A": [6.342, 6.342, 6.342], "angles_deg": [90.0, 90.0, 90.0]}, "primitive_vectors_A": [[0.0, 3.171, 3.171], [3.171, 0.0, 3.171], [3.171, 3.171, 0.0]], "fractional_sites": [["Lu", 0.0, 0.0, 0.0], ["Ni", 0.25, 0.25, 0.25], ["Ni", 0.75, 0.75, 0.75], ["Sn", 0.5, 0.5, 0.5]]}, "notes_on_the_results": {"doubts": ["In HSE06 the program warned of a possible lower state, with a gap or unpaired spins, though true metals can get that warning too. None was searched for."]}, "run_times": ["r²SCAN relaxation of the crystal, with a search for lower electronic states, in our DFT code (4 atoms): 34 s on 32 vCPUs (AMD EPYC).", "r²SCAN Fermi sheets at 295 K, with their orbits in a magnetic field, in our DFT code (4 atoms): 345 s on 16 vCPUs (Intel Xeon).", "r²SCAN Fermi sheets at 0 K, with their orbits in a magnetic field, in our DFT code, 2 runs (4 atoms): 22 to 72 s each on 16 vCPUs (AMD EPYC 9755, Intel Xeon).", "PBEsol Fermi sheets at 295 K, with their orbits in a magnetic field, in our DFT code (4 atoms): 371 s on 16 vCPUs (Intel Xeon).", "LAK Fermi sheets at 295 K, with their orbits in a magnetic field, in our DFT code (4 atoms): 377 s on 16 vCPUs (Intel Xeon).", "HSE06 Fermi sheets at 295 K, with their orbits in a magnetic field, in our DFT code (4 atoms): 112 s on 16 vCPUs (Intel Xeon).", "r²SCAN with spin–orbit coupling Fermi sheets at 295 K, with their orbits in a magnetic field, in our DFT code, in which at least one calculation stopped for want of memory: 37 s on 16 vCPUs (Intel Xeon).", "r²SCAN with spin–orbit coupling Fermi sheets at 295 K, with their orbits in a magnetic field, in our DFT code (4 atoms): 55 s on 16 vCPUs (AMD EPYC 9755).", "r²SCAN phonons and their Hall coefficient, in our DFT code (4 atoms): 378 s on 32 vCPUs (AMD EPYC).", "PBEsol relaxation of the crystal, with a search for lower electronic states, in our DFT code (4 atoms): 24 s on 32 vCPUs (AMD EPYC).", "PBEsol phonons and their Hall coefficient, in our DFT code (4 atoms): 310 s on 32 vCPUs (AMD EPYC).", "RPBE relaxation of the crystal, with a search for lower electronic states, in our DFT code (4 atoms): 18 s on 32 vCPUs (AMD EPYC).", "RPBE phonons and their Hall coefficient, in our DFT code (4 atoms): 279 s on 32 vCPUs (AMD EPYC).", "r²SCAN with spin–orbit coupling Fermi sheets at 295 K, for the sum over their triangles, in our DFT code (4 atoms): 28 s on 16 vCPUs (AMD EPYC)."]}